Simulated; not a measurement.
{"material": "amorphous SiO₂/largely crystalline HfO₂ with an oxide layer of 75% Al and 25% Ca", "family": "dipole layers between amorphous silica and largely crystalline hafnia", "design": {"dopant": "Ca", "codopant": "Al", "share": 75}, "added_cations_1e14_per_cm2": {"Al": 5.44, "Ca": 1.81}, "method": "Learned potentials made this structure. NEP89 quenched the two films, and PET-MAD relaxed them, and then, with every mass set to 25 u, melted the middle of the stack at 5000 K, held it at 3200 K for 4.5 ps, cooled it to 1400 K in 9 ps and then to 100 K, and relaxed it. r²SCAN at 500 eV (PAW, Γ point, dipole correction) then relaxed it for up to 12 steps, towards 0.12 eV/Å. Atoms tagged 0 stayed where the potentials put them, and those tagged 2 moved as one body. The undoped stacks' and crystalline oxides' values were calculated beforehand in the DFT code, with the same PAW files. A threshold shift is the vacuum step of a blank, which is the same stack with a layer of HfO₂, less this stack's.", "check_against_measurements": "This method missed its check: for six elements, differences between mean shifts were 0.32 V off, where 0.25 was allowed and predicting no change gives 0.44. That supports a large change's direction, and not its size. The other quantities are unchecked. Measured with Al alone, in other stacks: +40 mV for each 10¹⁴/cm² (Suarez-Segovia et al., IEEE Electron Device Letters), and +0.12 V for 0.56 nm of its oxide (Zheng et al., IEEE Transactions on Electron Devices, 2022). No measured shift was compared for Ca.", "limits": "There is no silicon channel, gate metal or fixed charge, and the layer was put at the interface by hand. The potentials have no explicit long-range electrostatics. PET-MAD's energies favour large dipoles more than r²SCAN's do, so it probably exaggerates differences between layers. The slab's free faces can set its gap. The melt's height is fixed by an assumed volume for each oxide, which the added thickness mostly repeats.", "note": "This is one small glass. Its step scatters from glass to glass by 0.6 to 1.2 V, depending on the layer, so only the mean of many is a prediction. A state's shares are as the DFT code divides it among the atoms, and another division would give other shares.", "zero_of_the_shifts": "The blank only adds HfO₂ to HfO₂, which should shift nothing, yet its vacuum step lies 0.26 ± 0.05 V from that of the stack with no layer, for an unknown cause. So the zero of these shifts is unsure by about that much, and those from the blank were mostly more negative than the measured ones. This layer's mean shift is negative from the blank and positive from the stack with no layer, so the calculation doesn't show which way it moves a threshold.", "threshold_shift_of_all_cells_V": {"mean": -0.211, "standard_error": 0.076, "cells": 126, "mean_from_the_stack_with_no_layer": 0.06}, "r2SCAN": {"vacuum_step_hafnia_less_silica_eV": -1.228, "slab_gap_eV": 3.993, "highest_filled_state_shares": {"O": 0.95, "Si": 0.04, "Hf": 0.0, "Al": 0.01, "Ca": 0.0}, "lowest_empty_state_shares": {"O": 0.53, "Si": 0.01, "Hf": 0.43, "Al": 0.02, "Ca": 0.01}, "threshold_shift_V": -0.417, "largest_force_left_eV_per_angstrom": 0.078, "dopants": {"Al": {"effective_coordination_number": 4.31, "oxygen_bond_angstrom": 1.791, "share_of_its_oxygens_on_Si": 0.38, "share_of_its_oxygens_on_Hf": 0.67}, "Ca": {"effective_coordination_number": 5.48, "oxygen_bond_angstrom": 2.382, "share_of_its_oxygens_on_Si": 0.18, "share_of_its_oxygens_on_Hf": 0.73}}, "Si_O_Si_bridges": 43, "oxygens_on_one_Si": 10, "O_O_bonds": 0}, "structure_from_the_learned_potentials": {"cell_angstrom": [10.5, 10.5, 28.0], "elements": "O O O O O O Si Si Si O O O Si O Si Si Si Si O O O O O Si O O O Si O O Si O O O Si O O O Si O O Si O O O O O Si Si O Si O O O O O Si O O Si O Si O Si Si Si O O Si O O O O Hf Hf O Hf Hf O O Hf O O O Hf O O O O O O O Hf O Hf O O O O O Hf Hf O O O Hf Hf Hf O Hf O Hf O O O Hf O Hf O O O O O Hf O O O O O Hf O O Hf O Hf O O O Hf O O Hf Hf O Al O O O O O Al Ca O Al O O O O O Al Al Ca Al", "tags": "1100110000001101000110000111010110110110110000010000101110000101010101111222211212222121212221212122212221121111211212122121111222121111111122121111111111111111111", "positions_angstrom": [[8.662, 6.52, 14.333], [3.652, 4.959, 10.446], [2.245, 6.961, 5.821], [9.739, 0.756, 5.035], [0.058, 1.646, 10.427], [7.205, 9.863, 9.809], [4.377, 3.445, 6.603], [8.325, 4.834, 6.383], [2.793, 5.748, 6.75], [3.972, 4.904, 5.97], [1.731, 2.239, 8.673], [9.006, 8.667, 5.362], [6.355, 8.652, 13.361], [5.089, 8.909, 12.364], [6.05, 4.673, 8.611], [7.752, 9.817, 11.319], [5.438, 9.182, 6.439], [8.047, 7.608, 6.16], [8.058, 1.578, 6.806], [2.2, 3.052, 11.312], [3.1, 7.471, 10.587], [2.16, 9.079, 7.572], [0.265, 2.458, 6.611], [9.608, 6.411, 8.394], [4.755, 3.789, 8.163], [6.514, 3.916, 9.974], [2.363, 5.881, 12.428], [0.202, 0.1, 10.856], [3.973, 8.956, 5.764], [8.686, 3.688, 11.086], [6.451, 1.424, 6.683], [6.631, 0.385, 12.049], [6.728, 2.838, 12.618], [10.213, 9.863, 7.242], [9.779, 4.856, 10.904], [0.453, 4.227, 9.95], [1.187, 9.284, 5.164], [5.497, 6.149, 9.196], [4.98, 10.455, 11.863], [9.506, 5.06, 7.496], [9.28, 6.098, 9.943], [2.973, 4.407, 11.796], [5.422, 9.258, 8.082], [1.712, 4.614, 7.221], [3.032, 2.526, 6.489], [6.487, 8.022, 6.033], [5.645, 2.652, 5.971], [3.9, 6.345, 9.594], [9.346, 2.083, 5.945], [3.34, 6.514, 8.062], [2.411, 8.58, 6.036], [6.914, 4.845, 7.23], [7.588, 8.51, 12.282], [8.411, 7.38, 7.768], [0.495, 9.569, 9.652], [9.237, 10.297, 11.494], [1.142, 2.775, 10.093], [0.404, 7.352, 8.165], [8.251, 6.157, 5.446], [1.647, 2.975, 7.244], [6.047, 0.08, 5.88], [2.114, 7.494, 11.966], [5.942, 1.275, 8.216], [7.144, 3.96, 11.496], [10.173, 9.781, 5.621], [5.829, 10.417, 9.099], [8.738, 3.546, 5.461], [2.582, 8.512, 13.235], [0.667, 8.96, 8.186], [4.73, 0.138, 10.287], [0.521, 7.65, 12.005], [6.609, 9.85, 14.431], [1.11, 9.358, 17.024], [2.215, 4.338, 21.433], [9.212, 4.332, 21.439], [0.463, 0.197, 21.141], [0.468, 6.922, 22.534], [9.024, 5.162, 17.641], [6.099, 4.827, 15.054], [7.466, 5.447, 21.154], [7.333, 2.468, 18.965], [7.466, 0.198, 21.148], [5.717, 5.778, 22.965], [0.447, 2.918, 20.95], [3.964, 1.669, 22.534], [6.915, 5.364, 12.256], [2.213, 0.529, 22.951], [3.581, 0.715, 17.384], [5.712, 2.966, 22.919], [0.472, 1.175, 17.393], [2.223, 8.222, 22.897], [3.982, 8.171, 20.946], [0.459, 1.67, 22.533], [8.994, 1.274, 14.319], [3.973, 6.924, 22.534], [2.249, 4.149, 19.165], [9.219, 8.219, 22.911], [4.076, 3.392, 17.173], [2.219, 5.782, 22.957], [2.207, 2.968, 22.9], [5.718, 9.583, 21.43], [0.653, 8.114, 18.739], [9.215, 0.524, 22.959], [3.968, 0.198, 21.139], [5.723, 8.22, 22.909], [7.098, 1.398, 13.929], [5.29, 10.476, 16.602], [5.718, 4.333, 21.442], [0.995, 6.451, 14.569], [5.915, 4.496, 16.959], [9.69, 6.987, 17.852], [5.033, 7.347, 16.099], [5.71, 0.523, 22.957], [1.827, 0.552, 14.678], [1.841, 6.946, 17.368], [7.462, 1.67, 22.541], [9.147, 4.198, 19.354], [9.214, 9.583, 21.432], [4.479, 5.938, 17.421], [9.221, 5.776, 22.963], [3.972, 2.919, 20.953], [0.333, 4.231, 17.373], [3.97, 5.446, 21.149], [4.031, 2.334, 18.843], [10.481, 8.862, 14.769], [5.729, 3.781, 19.207], [3.889, 9.018, 15.904], [9.206, 2.967, 22.917], [7.46, 2.916, 20.956], [2.216, 9.588, 21.426], [6.202, 8.764, 17.008], [0.464, 5.444, 21.148], [2.521, 5.04, 17.317], [2.135, 1.631, 19.157], [10.378, 0.235, 15.346], [8.804, 10.298, 16.625], [5.723, 1.573, 15.409], [7.674, 3.442, 17.259], [0.478, 2.829, 18.835], [2.262, 4.22, 15.548], [0.462, 8.169, 20.948], [7.47, 6.924, 22.541], [1.86, 8.078, 15.47], [7.472, 8.168, 20.951], [10.181, 6.687, 13.361], [7.232, 6.061, 17.102], [3.972, 0.682, 12.87], [5.857, 1.18, 18.432], [3.412, 6.638, 15.088], [6.137, 7.328, 14.277], [1.998, 0.184, 18.014], [8.359, 8.093, 16.176], [1.378, 0.033, 11.892], [2.419, 10.311, 13.196], [2.101, 9.448, 19.309], [9.629, 9.414, 19.193], [9.157, 1.632, 19.072], [3.5, 4.047, 13.279], [10.187, 5.235, 12.386], [2.482, 5.381, 14.24], [7.097, 5.782, 13.922], [3.457, 2.404, 14.892], [9.535, 0.239, 18.106]]}, "structure_after_r2SCAN": {"cell_angstrom": [10.5, 10.5, 28.0], "elements": "O O O O O O Si Si Si O O O Si O Si Si Si Si O O O O O Si O O O Si O O Si O O O Si O O O Si O O Si O O O O O Si Si O Si O O O O O Si O O Si O Si O Si Si Si O O Si O O O O Hf Hf O Hf Hf O O Hf O O O Hf O O O O O O O Hf O Hf O O O O O Hf Hf O O O Hf Hf Hf O Hf O Hf O O O Hf O Hf O O O O O Hf O O O O O Hf O O Hf O Hf O O O Hf O O Hf Hf O Al O O O O O Al Ca O Al O O O O O Al Al Ca Al", "tags": "1100110000001101000110000111010110110110110000010000101110000101010101111222211212222121212221212122212221121111211212122121111222121111111122121111111111111111111", "positions_angstrom": [[8.948, 6.446, 14.403], [3.799, 4.88, 10.288], [2.245, 6.961, 5.821], [9.739, 0.756, 5.035], [0.246, 1.64, 10.58], [7.333, 9.871, 9.663], [4.377, 3.445, 6.603], [8.325, 4.834, 6.383], [2.793, 5.748, 6.75], [3.972, 4.904, 5.97], [1.731, 2.239, 8.673], [9.006, 8.667, 5.362], [6.575, 8.488, 13.157], [5.285, 8.796, 12.209], [6.05, 4.673, 8.611], [7.903, 9.752, 11.155], [5.438, 9.182, 6.439], [8.047, 7.608, 6.16], [8.058, 1.578, 6.806], [2.474, 2.9, 11.229], [3.277, 7.396, 10.559], [2.16, 9.079, 7.572], [0.265, 2.458, 6.611], [9.608, 6.411, 8.394], [4.755, 3.789, 8.163], [6.571, 3.884, 9.944], [2.566, 5.646, 12.316], [0.349, 0.07, 10.897], [3.973, 8.956, 5.764], [8.865, 3.646, 10.881], [6.451, 1.424, 6.683], [6.797, 0.293, 11.936], [7.072, 2.724, 12.544], [10.213, 9.863, 7.242], [9.915, 4.874, 10.916], [0.689, 4.267, 10.075], [1.187, 9.284, 5.164], [5.585, 6.177, 9.14], [5.166, 10.357, 11.801], [9.506, 5.06, 7.496], [9.382, 6.094, 9.949], [3.269, 4.247, 11.653], [5.422, 9.258, 8.082], [1.712, 4.614, 7.221], [3.032, 2.526, 6.489], [6.487, 8.022, 6.033], [5.645, 2.652, 5.971], [3.997, 6.313, 9.53], [9.346, 2.083, 5.945], [3.34, 6.514, 8.062], [2.411, 8.58, 6.036], [6.914, 4.845, 7.23], [7.774, 8.401, 12.048], [8.411, 7.38, 7.768], [0.582, 9.589, 9.646], [9.345, 10.292, 11.439], [1.282, 2.766, 10.132], [0.404, 7.352, 8.165], [8.251, 6.157, 5.446], [1.647, 2.975, 7.244], [6.047, 0.08, 5.88], [2.328, 7.278, 11.913], [5.942, 1.275, 8.216], [7.352, 3.868, 11.396], [10.173, 9.781, 5.621], [5.898, 10.408, 9.059], [8.738, 3.546, 5.461], [2.876, 8.265, 13.158], [0.667, 8.96, 8.186], [4.831, 0.108, 10.264], [0.761, 7.484, 11.956], [6.828, 9.673, 14.255], [1.562, 8.884, 16.842], [2.891, 3.788, 21.166], [9.888, 3.781, 21.172], [1.14, -0.354, 20.874], [1.145, 6.371, 22.267], [9.673, 4.627, 17.42], [6.493, 4.933, 15.089], [8.142, 4.896, 20.887], [7.964, 1.944, 18.665], [8.142, -0.353, 20.881], [6.394, 5.227, 22.698], [1.124, 2.368, 20.683], [4.641, 1.118, 22.267], [7.174, 5.256, 12.178], [2.89, -0.022, 22.684], [4.127, 0.331, 17.05], [6.388, 2.416, 22.651], [1.034, 0.693, 17.186], [2.9, 7.671, 22.63], [4.658, 7.62, 20.678], [1.136, 1.119, 22.266], [9.371, 0.95, 14.188], [4.649, 6.373, 22.266], [2.899, 3.623, 18.956], [9.895, 7.668, 22.644], [4.637, 3.022, 16.959], [2.895, 5.231, 22.69], [2.883, 2.418, 22.633], [6.395, 9.033, 21.162], [1.3, 7.597, 18.544], [9.891, -0.027, 22.692], [4.644, -0.353, 20.872], [6.399, 7.669, 22.642], [7.493, 1.215, 13.766], [5.825, 10.051, 16.269], [6.394, 3.782, 21.174], [1.357, 6.108, 14.497], [6.497, 4.174, 16.932], [10.368, 6.426, 17.686], [5.449, 6.891, 15.857], [6.386, -0.027, 22.69], [2.167, 0.199, 14.662], [2.463, 6.506, 17.201], [8.139, 1.119, 22.274], [9.797, 3.642, 19.094], [9.89, 9.032, 21.165], [5.009, 5.56, 17.3], [9.898, 5.226, 22.696], [4.649, 2.368, 20.685], [1.004, 3.718, 17.18], [4.646, 4.895, 20.882], [4.623, 1.856, 18.567], [10.85, 8.444, 14.532], [6.383, 3.284, 18.961], [4.336, 8.629, 15.67], [9.882, 2.416, 22.65], [8.137, 2.366, 20.689], [2.893, 9.037, 21.158], [6.654, 8.306, 16.744], [1.141, 4.894, 20.881], [3.09, 4.582, 17.135], [2.764, 1.11, 18.916], [10.713, -0.18, 15.138], [9.264, 9.894, 16.518], [6.207, 1.38, 15.257], [8.256, 2.976, 16.974], [1.106, 2.299, 18.603], [2.739, 3.845, 15.343], [1.139, 7.618, 20.681], [8.147, 6.373, 22.273], [2.333, 7.721, 15.302], [8.148, 7.617, 20.684], [10.477, 6.679, 13.448], [7.874, 5.572, 17.275], [4.155, 0.522, 12.836], [6.443, 0.702, 18.134], [3.812, 6.27, 14.88], [6.384, 7.141, 13.976], [2.592, -0.296, 17.736], [8.826, 7.629, 16.439], [1.478, -0.148, 11.967], [2.659, 10.059, 13.132], [2.763, 8.954, 19.021], [10.21, 8.862, 18.964], [9.774, 1.113, 18.895], [3.931, 3.874, 13.07], [10.177, 5.232, 12.43], [2.825, 5.052, 14.087], [7.474, 5.7, 13.81], [3.94, 2.091, 14.732], [10.16, -0.27, 17.938]]}, "run_times": ["melt and quench of 2 cells with the learned potential PET-MAD, 64 runs (163 atoms): 1,989 to 5,285 s each on 4 vCPUs (AMD EPYC, Intel Xeon).", "r²SCAN relaxation, 127 runs (163 atoms): 100 to 832 s each on 16 vCPUs (AMD EPYC, Intel Xeon).", "HSE06 single point, 4 runs (163 atoms): 403 to 799 s each on 16 vCPUs (AMD EPYC, Intel Xeon)."]}